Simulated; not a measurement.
{"formula": "BaTe4O9", "space_group": "C2/c", "property": "relaxed structure and ground state", "method": {"name": "r²SCAN+D3", "program": "dft", "in_general": "The crystal is relaxed with density functional theory in a plane-wave PAW code, using r²SCAN+D3, with spin. That is r²SCAN, a meta-GGA functional, with the D3(BJ) correction for dispersion forces. DFT starts from a learned potential's guess (PET-MAD or PET-OMat) where that lies near the starting structure, and from the starting structure too where the guess goes far. A few collinear magnetic orders are tried wherever a moment survives, and the relaxation keeps the starting symmetry unless such an order lowers it. All this is at 0 K, for perfectly ordered crystals, without zero-point energy, spin–orbit coupling or a Hubbard U. D3 adds an attraction between pairs of atoms, whose strength goes by their elements and their numbers of neighbours. It is used with Becke–Johnson damping and without its three-body term. D4 has one, but its pair terms differ too, since they depend on charges and have other fitted numbers. In the binding between layers, chains or molecules, that difference outweighed the triples in about half of 38 crystals that we compared. For some elements the pairs' strength can change abruptly with the number of neighbours, which put steps of up to 75 meV per atom in the energies of their measured crystals as we scaled the cells. Such steps turned up with Cr, Mn, Fe, Co, Ni, Ge, Mo, Tc, Ru, Pd, In, Sn, W, Re, Tl and Pb, though seldom with some of them."}, "structure": {"cell": {"a": 19.445, "b": 4.504, "c": 23.182, "beta": 113.13}, "sites": [["Ba", "8f", 0.2091, 0.2181, 0.16], ["Te", "8f", 0.037, 0.3223, 0.652], ["Te", "8f", 0.0835, 0.3422, 0.5096], ["Te", "8f", 0.1107, 0.1739, 0.2811], ["Te", "8f", 0.1973, 0.0105, 0.4494], ["O", "8f", 0.007, 0.4929, 0.0565], ["O", "8f", 0.0574, 0.2798, 0.1819], ["O", "8f", 0.0874, 0.2174, 0.7457], ["O", "8f", 0.1119, 0.256, 0.4346], ["O", "8f", 0.1253, 0.2623, 0.6417], ["O", "8f", 0.1373, 0.3126, 0.0322], ["O", "8f", 0.1657, 0.0731, 0.8601], ["O", "8f", 0.2021, 0.2359, 0.2762], ["O", "8f", 0.2385, 0.1766, 0.5518]], "relaxed_in": "r²SCAN+D3", "starting_structure": "a measured one from the Crystallography Open Database", "before_relaxation": {"space_group": "C2/c", "cell": {"a": 19.535, "b": 4.51, "c": 23.302, "beta": 112.96}, "sites": [["Ba", "8f", 0.2089, 0.2107, 0.1594], ["Te", "8f", 0.0375, 0.3275, 0.6524], ["Te", "8f", 0.0836, 0.3452, 0.5083], ["Te", "8f", 0.1106, 0.1676, 0.2807], ["Te", "8f", 0.1973, 0.0111, 0.4479], ["O", "8f", 0.006, 0.4947, 0.0564], ["O", "8f", 0.0568, 0.2752, 0.182], ["O", "8f", 0.0871, 0.2217, 0.7457], ["O", "8f", 0.112, 0.2554, 0.4341], ["O", "8f", 0.125, 0.2687, 0.6415], ["O", "8f", 0.1365, 0.3125, 0.0308], ["O", "8f", 0.1646, 0.0807, 0.8602], ["O", "8f", 0.2016, 0.2295, 0.2758], ["O", "8f", 0.2388, 0.1763, 0.5533]]}}, "values": {"volume_Å3_per_atom": 16.67, "density_g_per_cm3": 5.63, "formation_energy_eV_per_atom": -1.489, "band_gap_eV": 3.5, "least_direct_gap_eV": 3.62, "magnetic_order": "none"}, "measured": ["Measured at an unlisted temperature: a = 19.535 Å, b = 4.510 Å, c = 23.302 Å and β = 112.96° (Johnston and Harrison, Journal of the American Chemical Society, 2002; COD 4114761). The relaxed volume is 1.2% smaller. In the measured cell, the relaxed fractional coordinates put every atom within 0.05 Å of its measured place."], "notes_on_the_results": {"notes": ["Relaxed BaTe₄O₉: space group C2/c, 56 atoms in the primitive cell, 16.67 Å³ per atom, 5.63 g/cm³", "Neighbours: Ba has 9 O at 2.64 to 3.30 Å [1 more O at 3.71 Å]. Te1 and Te2 have 4 O at 1.83 to 2.29 Å. Te3 has 4 O at 1.85 to 2.17 Å. Te4 has 4 O (3 at 1.89 to 1.95 and 1 at 2.31 Å). O1 has 3 Te (1 at 1.95, 1 at 2.22 and 1 at 2.29 Å). O2 and O9 have 2 Te (1 at 1.89 to 1.91 and 1 at 2.17 to 2.31 Å) (101 to 122° apart) and 1 Ba at 3.20 to 3.30 Å. O3 and O4 have 2 Te at 1.91 to 2.06 Å (117 to 127° apart). O5 has 1 Te at 1.84 Å and 2 Ba at 2.64 and 2.79 Å. O6 has 1 Te at 1.83 Å and 1 Ba at 2.77 Å. O7 has 2 Te at 1.95 and 2.05 Å (133° apart) and 1 Ba at 2.81 Å. O8 has 1 Te at 1.85 Å and 3 Ba (1 at 2.75, 1 at 2.81 and 1 at 2.93 Å).", "Formation energy: −1.489 eV per atom, from bcc Ba (space group Im-3m), trigonal Te (space group P3_121) and O₂ molecules.", "Magnetism: no moments survive from a start with parallel spins.", "Band gap (r²SCAN+D3): 3.50 eV, indirect, from the zone-boundary point k = (0.5, 0.5, 0) to the zone-boundary point k = (1, 0, 0). The least direct gap is 3.62 eV, at the zone-boundary point k = (0.5, 0.5, 0). Here k is in the reciprocal axes of the conventional cell."]}, "run_times": {"this_calculation": ["The learned potential PET-MAD, first guess at the structure, which DFT may not use (56 atoms): 16 s on 4 vCPUs (AMD EPYC).", "r²SCAN+D3 single point, 2 runs (56 atoms): 33 s (60 k-points) and 37 s (12 k-points, spin-polarised) on 16 vCPUs (AMD EPYC).", "r²SCAN+D3 relaxation (56 atoms, 12 k-points, 9 steps): 26 s on 16 vCPUs (AMD EPYC).", "r²SCAN+D3 single point with band energies, 2 runs (56 atoms, 12 k-points): 29 s (bands at 40 k-points) and 36 s (bands at 37 k-points) on 16 vCPUs (AMD EPYC).", "s-dftd3, D3 dispersion energies at several volumes (56 atoms): 2 s on 4 vCPUs (AMD EPYC).", "Together these used 44 vCPU-minutes."]}}